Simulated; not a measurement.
{"formula": "YAl3(BO3)4", "space_group": "R32", "property": "quasiparticle band gap", "method": {"name": "G₀W₀ from r²SCAN, without phonons or spin–orbit coupling, but for the values that name the coupling", "program": "dft", "known_error": "In our tests on 11 crystals to which it gave over 7 eV, G₀W₀ from r²SCAN missed the measured band gap by 0.45 eV on average and by up to 0.9, and was too wide in all five oxides and too narrow in three of four fluorides."}, "notes": ["For the gap with spin–orbit coupling, each band edge is moved as the coupling moves it in r²SCAN.", "Excitons absorb light below this gap: by some tens of meV in a covalent semiconductor, by up to several tenths of an eV in an oxide, and by 1 to 4 eV where molecular ions or separate groups, such as NO₂⁻ or VO₄³⁻, hold them.", "The DFT code gives the quasiparticle levels, and our own scripts extrapolate them in plane waves and k-points and interpolate them onto a denser mesh of k-points.", "Coordinates of k are in the reciprocal axes of the conventional cell."], "caution": "Some of these results are doubtful; see the notes after them.", "structure": {"cell": {"a": 9.286, "c": 7.225}, "sites": [["Y", "3a", 0, 0, 0], ["Al", "9d", 0.4442, 0, 0], ["B", "3b", 0, 0, 0.5], ["B", "9e", 0.557, 0, 0.5], ["O", "9e", 0.1488, 0, 0.5], ["O", "9e", 0.4087, 0, 0.5], ["O", "18f", 0.0331, 0.816, 0.1881]], "relaxed_in": "r²SCAN", "starting_structure": "a calculated one from the Materials Project"}, "values": {"band_gap_eV": 8.91, "gap_type": "indirect, but nearly direct", "valence_top_at": "zone-boundary point k = (0.5, 0.5, 0)", "conduction_bottom_at": "near k = (0, 0, 0.59)", "least_direct_gap_eV": 8.95, "least_direct_gap_at": "near k = (0.14, 0.05, 0.52)", "numerical_error_eV": 0.1, "quasiparticle_weight_at_valence_top": 0.81, "quasiparticle_weight_at_conduction_bottom": 0.85, "gap_between_the_same_states_in_r²SCAN_eV": 6.11, "gap_between_the_same_states_with_bare_exchange_eV": 17.2, "band_gap_with_spin_orbit_eV": 8.91, "least_direct_gap_with_spin_orbit_eV": 8.94}, "measured": ["Measured: optical gap 7.5 eV (ultraviolet transmission cutoff).", "Measured: optical gap 7.29 eV (vacuum-ultraviolet transmission cutoff)."], "ground_state": {"method": "r²SCAN", "program": "dft", "energy_above_hull_meV_per_atom": 0, "band_gap_eV": 6.1, "magnetic_order": "none"}, "notes_on_the_results": {"notes": ["Those differ slightly, which adds to the error of any difference between the runs, and can by itself fail a check.", "Other k-points, in another valley or along a flat band, lie so near an edge in energy that whether the gap is direct is too close to tell. Taken at face value, the valence band is 0.02 eV lower at the zone-boundary point k = (0, 1, 0.5) than at the zone-boundary point k = (0.5, 0.5, 0), and the conduction band is 0.04 eV higher at the zone-boundary point k = (0.5, 0, 0.5) than at a point near k = (0, 0, 0.59).", "In r²SCAN the valence-band top is at the zone-boundary point k = (0, 1, 0.5), where G₀W₀'s band is too near its own top to tell which is higher.", "On 32 k-points, with the screening and the empty bands cut off at 100 eV, G₀W₀'s gap is an unconverged 8.39 eV. Extrapolating the mesh, from 16 and 32 points, changes that by 0.00 eV. Extrapolating the basis, by runs with harder PAW files and cutoffs of up to 260 eV on a coarser mesh, and by a remainder that is fitted to higher cutoffs in small cells, changes it by +0.51 eV. An edge lies between the mesh's points, where the correction is interpolated. The numerical error is about ±0.10 eV, mostly from the basis.", "Leaving out phonons usually makes so wide a gap wider than the real one, but G₀W₀ itself can fall short here, and the two errors then partly cancel: against measured gaps with the phonons' narrowing removed, G₀W₀ from r²SCAN was 0.3 eV too narrow in MgO and 0.9 in LiF.", "Spin–orbit coupling changes r²SCAN's gap by under 0.02 eV."]}, "run_times": {"this_property": ["G₀W₀@r²SCAN quasiparticle energies with their ground state, 3 runs (20 atoms, 460 bands, 100 eV screening cutoff): from 13 s (4 k-points) to 50 s (32 k-points) on 4 vCPUs (AMD EPYC), summing to 88 s.", "G₀W₀@r²SCAN quasiparticle energies with their ground state, 2 runs (20 atoms, 4 k-points): 96 s (503 bands, 105 eV screening cutoff) and 3.2 min (930 bands, 165 eV screening cutoff) on 4 vCPUs (AMD EPYC).", "G₀W₀@r²SCAN quasiparticle energies with their ground state (20 atoms, 4 k-points, 1,776 bands, 260 eV screening cutoff): 7.2 min on 16 vCPUs (AMD EPYC).", "r²SCAN single point with band energies, 2 runs (20 atoms, 4×4×4 k-mesh): 7 s (bands at 2 k-points) and 10 s (bands at 6 k-points) on 4 vCPUs (AMD EPYC).", "r²SCAN+SOC single point with band energies (20 atoms, 4×4×4 k-mesh, with a search for the band edges over many further k-points): 11 s on 16 vCPUs (AMD EPYC).", "Together these used 2.4 vCPU-hours."]}}